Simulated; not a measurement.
{"formula": "Gd3Ga5O12", "space_group": "Ia-3d", "property": "magnetic ground state among collinear orders", "method": {"name": "r²SCAN", "program": "dft", "known_error": "On compounds whose moments are Gd's in our tests, it told rightly whether a magnet has a net moment or is an antiferromagnet in 74 of 88, and gave a net moment to 14 of the 68 antiferromagnets. Its competing phases and elements may have used one too. Put on one zero, their energies agreed within 0.13 meV per atom in nine of ten, but about one magnetic run in fifty ended in another state."}, "notes": ["The moments are spins alone, and a site's is that within a sphere whose radius is about 0.4 of its atom's shortest bond.", "The gap in r²SCAN is typically 20 to 30% too narrow, by our tests."], "caution": "Some of these results are doubtful; see the notes after them.", "structure": {"cell": {"a": 12.376}, "sites": [["Gd", "24c", 0.125, 0, 0.25], ["Ga", "16a", 0, 0, 0], ["Ga", "24d", 0.375, 0, 0.25], ["O", "96h", 0.0286, 0.0539, 0.6493]], "relaxed_in": "r²SCAN", "starting_structure": "a measured one from the Crystallography Open Database"}, "values": {"magnetic_order": "antiferromagnetic", "kind_of_order_is_decided_in_this_method": false, "net_moment_μB_per_formula_unit": 0.0, "site_moments_μB": {"Gd": [6.88, -6.88]}, "list_of_orders": [{"order": "the ground state's order (spins opposed in 2/3 of the Gd–Gd pairs at 3.79 Å, 1/3 at 5.79 Å, 2/3 at 6.19 Å and 2/3 at 6.92 Å)", "energy_meV_per_magnetic_atom": -0.6}, {"order": "spins opposed in 2/3 of the Gd–Gd pairs at 3.79 Å, 1/3 at 5.79 Å, all at 6.19 Å and half at 6.92 Å", "energy_meV_per_magnetic_atom": -0.6}, {"order": "spins opposed in 2/3 of the Gd–Gd pairs at 3.79 Å, 2/3 at 5.79 Å, none at 6.19 Å and 1/3 at 6.92 Å", "energy_meV_per_magnetic_atom": -0.6}, {"order": "spins opposed in 2/3 of the Gd–Gd pairs at 3.79 Å, 5/12 at 5.79 Å, 2/3 at 6.19 Å and half at 6.92 Å", "energy_meV_per_magnetic_atom": -0.6}, {"order": "parallel spins", "energy_meV_per_magnetic_atom": 0}]}, "measured": ["Measurements find no magnetic order, at low temperatures (quoted by Stewart et al., arXiv:1007.5013, 2010)."], "ground_state": {"method": "r²SCAN", "program": "dft", "energy_above_hull_meV_per_atom": 0}, "notes_on_the_results": {"notes": ["By their coarse meshes of k-points, the list's energies can be several meV off.", "The lowest orders that were compared lie within 1 meV per magnetic atom of each other, so in this method the crystal would order only below about 10 K, if at all, unless other pairs of spins couple more strongly.", "The magnetic order is undecided, since the lowest states are too close to rank with confidence. One of them has a net moment of 7.0 μB per formula unit, and the values are for another. Spins are opposed in 2/3 of the Gd–Gd pairs at 3.79 Å.", "This is the lowest state found from 23 collinear starts. The list's distances and energies, per Gd, are from rougher runs with fewer k-points, on the structure relaxed from parallel spins. With the full k-points, and relaxed only where that promised a gain, this state lies 0.6 meV per Gd below parallel spins. Relaxing this order promised next to no gain, so its structure is the one to which the parallel start relaxed. The gap depends on the order: in r²SCAN and on the same k-points, another state, with a net moment of 7.0 μB per formula unit, has a gap that is 0.07 eV narrower. In the rougher runs, an opposed order at −0.6 meV per Gd has a gap in r²SCAN that is 0.14 eV wider than parallel spins'. The list leaves out further states, from −0.6 up."]}}